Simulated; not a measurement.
{"formula": "Y3PS6", "space_group": "Cmc2_1", "property": "elastic stiffness", "method": {"name": "r²SCAN, from the stresses under strains of about 1% with the atoms relaxed, at 0 K", "program": "dft", "known_error": "In our tests of r²SCAN on semiconductors and insulators without moments, the bulk modulus was typically 6% from the measured one (167 crystals), and the shear modulus 4%, mostly too high (57)."}, "notes": ["The constants are the independent ones, in Voigt's notation, with x along a and y in the plane of a and b.", "The first three moduli are a polycrystal's, as Hill's means of Reuss's and Voigt's bounds, and they give the sound speeds and the Debye temperature. The hydrostatic bulk modulus is a single crystal's, in the limit of zero pressure. The minimum conductivity is Cahill's estimate of what vibrations alone would carry in the same solid fully disordered, at high temperature, and isn't the crystal's.", "An elastically stable crystal can still have unstable vibrations.", "The remaining notes are on the crystal's structure and ground state.", "The gap in r²SCAN is typically 20 to 30% too narrow, by our tests."], "values": {"bulk_modulus_GPa": 53.4, "shear_modulus_GPa": 20.9, "young_modulus_GPa": 55.4, "poisson_ratio": 0.33, "elastically_stable": true, "elastic_constants_GPa": {"C11": 119, "C12": 35.0, "C13": 27.6, "C22": 102, "C23": 23.2, "C33": 92.5, "C44": 16.6, "C55": 10.9, "C66": 14.3}, "density_g_per_cm3": 3.42, "hydrostatic_bulk_modulus_GPa": 52.8, "bulk_modulus_bounds_GPa": [52.8, 53.9], "shear_modulus_bounds_GPa": [18.2, 23.6], "universal_anisotropy_index": 1.5, "bulk_over_shear_modulus": 2.56, "young_moduli_along_x_y_z_GPa": [103, 88.9, 83.6], "linear_compressibilities_along_x_y_z_per_TPa": [4.69, 6.43, 7.8], "longitudinal_sound_speed_km_per_s": 4.87, "transverse_sound_speed_km_per_s": 2.47, "mean_sound_speed_km_per_s": 2.77, "debye_temperature_K": 287, "minimum_lattice_thermal_conductivity_W_per_m_K": 0.66}, "structure": {"cell": {"a": 10.491, "b": 12.96, "c": 7.002}, "sites": [["Y", "4a", 0, 0.1009, 0], ["Y", "8b", 0.1876, 0.3972, 0.0666], ["P", "4a", 0, 0.3196, 0.6537], ["S", "4a", 0, 0.2792, 0.2023], ["S", "4a", 0, 0.4684, 0.8038], ["S", "8b", 0.1589, 0.2426, 0.7804], ["S", "8b", 0.1636, 0.0222, 0.2827]], "relaxed_in": "r²SCAN", "starting_structure": "a calculated one from the Alexandria database"}, "ground_state": {"method": "r²SCAN", "program": "dft", "energy_above_hull_meV_per_atom": 108, "magnetic_order": "none"}, "run_times": {"this_property": ["r²SCAN relaxation in a fixed cell for the elastic constants, 7 runs (20 atoms, 36 k-points): from 5 s (1 step) to 56 s (6 steps) on 16 vCPUs, summing to 3.3 min."]}}